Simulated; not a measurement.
{"formula": "TeO2", "space_group": "Pnma", "property": "orbital make-up of the electronic states", "method": {"name": "r²SCAN+rVV10, with Löwdin's projections of the states", "program": "our DFT code", "known_error": "In our tests on 61 crystals, our DFT code and VASP agreed within 0.05 eV on a centre and 1 point on a share nine times in ten, but another choice of orbitals often changes a share by 10 to 60% of itself, and typically moves a centre by 0.1 eV, or by 0.3 for an early metal's d and 0.7 for a metal's p."}, "notes": ["Our DFT code projects the states on free atoms' orbitals, made orthogonal by Löwdin's method, and our own script averages over energy, so counts and shares are approximate.", "A shell's centre is the mean energy of the middle 80% of its filled states, over all its element's atoms, and its marks are the means around their 10% and 90% points. Its count includes its share of the bonds, so a formally empty shell has one too.", "What a shell has below the lowest energy that is counted, as in the 2s bands of N, O and F, is left out, so its count can be short.", "Energies are from the valence-band top, and states are counted down to −12 eV, or −17 for Te 5s. A shell may have gaps between its marks, so its centre is a mean and needn't be a level. Weight in a distant band can pull a mark far out, and the centre too.", "The shares of the highest filled and the lowest empty state are means over any states that are degenerate with them. Those within 0.3 eV can differ, since a flatter band nearby can outweigh that state.", "The rest of the states lies in shells that aren't named, such as most elements' outer s, or in no orbital, as between the atoms.", "These states are calculated without spin–orbit coupling, which would split Te 5p.", "The remaining notes are on the crystal's structure and ground state.", "The gap in r²SCAN+rVV10 is typically 20 to 30% too narrow, by our tests."], "structure": {"cell": {"a": 5.367, "b": 3.901, "c": 8.111}, "sites": [["Te", "4c", 0.2408, 0.25, 0.0697], ["O", "4c", 0.3827, 0.25, 0.5123], ["O", "4c", 0.4177, 0.25, 0.875]], "relaxed_in": "r²SCAN+rVV10", "starting_structure": "a calculated one from the Alexandria database"}, "values": {"filled_shells": {"Te 5s": {"electrons_per_atom": 1.4, "centre_eV": -8.05, "lower_mark_eV": -10.9, "upper_mark_eV": -0.8}, "Te 5p": {"electrons_per_atom": 1.9, "centre_eV": -4.02, "lower_mark_eV": -6.8, "upper_mark_eV": -1.0}, "O 2p": {"electrons_per_atom": 5.0, "centre_eV": -2.52, "lower_mark_eV": -6.8, "upper_mark_eV": -0.4}}, "shares_within_0.3_eV_of_the_valence_band_top_percent": {"O 2p": 80, "Te 5s": 9, "Te 5p": 8, "the rest": 2}, "shares_within_0.3_eV_of_the_conduction_band_bottom_percent": {"Te 5p": 74, "O 2p": 7, "the rest": 19}, "shares_of_the_highest_filled_state_percent": {"O 2p": 85, "Te 5s": 8, "Te 5p": 5, "the rest": 2}, "shares_of_the_lowest_empty_state_percent": {"Te 5p": 77, "O 2p": 3, "the rest": 20}}, "ground_state": {"method": "r²SCAN+rVV10", "program": "our DFT code", "energy_above_hull_meV_per_atom": 69, "magnetic_order": "none"}, "notes_on_the_results": {"notes": ["The remaining notes are on the crystal's structure and ground state.", "The crystal lies 69 meV per atom above another structure of this formula, a measured one (COD 1530871) in space group P4_32_12, whose strongest bonds, judged by their lengths, form a three-dimensional network."]}, "run_times": {"this_property": ["Our DFT code, r²SCAN+rVV10 single point with density of states (12 atoms, 105 k-points, 1,078-point k-mesh for the density of states): 14 s on 16 vCPUs (AMD EPYC)."]}}